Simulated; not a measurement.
{"title": "On bare rutile GeO₂(110), one Ge atom takes 4 hfac", "sort": "removal by an acid", "process": "A model of a step in thermal atomic layer etching. Materials and reagents are varied systematically, so this pair needn't be a known or workable etch.", "surface": "bare rutile GeO₂(110). The reacting atom is one of the top Ge atoms, chosen for its low coordination. It starts with 5 O as neighbours.", "notation": "Each energy is that of its equation's right side less the left, so it's negative where energy is released. What isn't in square brackets is a gas. hfac is hexafluoroacetylacetonate.", "series": [{"series": "On oxides, a metal atom takes 4 hfac", "what_changes": "the surface", "here": "bare rutile GeO₂(110)"}, {"series": "On the (110) face of a rutile dioxide, a metal atom takes 4 hfac", "what_changes": "the compound", "here": "GeO₂"}, {"series": "On bare rutile GeO₂(110), one Ge atom takes 4 of an anionic ligand", "what_changes": "the ligand", "here": "hfac"}, {"series": "On bare rutile GeO₂(110), one Ge atom takes one hfac after another", "what_changes": "their number", "here": 4}, {"series": "On oxides, a metal atom takes as many hfac as its valence", "what_changes": "the surface", "here": "bare rutile GeO₂(110)"}], "method": {"slab": "The slab was cut from the bulk crystal, with 4 trilayers, of which the lowest 2 are held. Its back is bare and relaxed. For this record DFT relaxed all but the 96 held atoms of the slab's 192 (Ge₆₄O₁₂₈), in a periodic cell of 13.05 by 12.44 Å at 118° (1.43 nm²) that is 32.5 Å high.", "dft": "Plane-wave PAW DFT in our DFT code, with a cutoff of 570 eV (around which the plane waves fade out), the Γ point alone, Gaussian smearing of 0.02 eV and a dipole correction. Each gas is one molecule in a box, at the same cutoff. Structures were converged on r²SCAN+rVV10's own forces, to 0.03 eV/Å unless a doubt says otherwise, by our optimiser, in which a learned potential only chooses the next point. Each energy is then a single point with a search for lower electronic states, magnetic ones included. The values in HSE06-D3(BJ), rev-vdW-DF2, RPBE and ωB97M-V are such single points on r²SCAN+rVV10's structures, and not those methods' own minima or saddles. RPBE has no dispersion term, so can put a state that dispersion binds, as it does a large adsorbed molecule, far too high.", "search": "Each changed surface was searched with the potential PET-MAD-S 1.6, learned from r²SCAN without spin, with D3(BJ) added, in 528 to 672 relaxations from random starts, short hot dynamics, ligands placed anew, hops of anions and hops of protons. Only forms in which every ligand is whole and bonded to the reacting atom, and no other metal atom has moved by over 1.6 Å, were counted. Those counts include a deeper search, from new starts and with more moves of anions, for the surface with 3 hfac on its Ge atom and 3 H on its O atoms, the surface with 4 hfac on its Ge atom and 4 H on its O atoms and the surface without its Ge atom and with 4 H in its place. The vacancy was also searched without the limit on moves, which gained 0.1 eV at most. More starts were then made from these states' forms and their relatives' (with other ligands, or more or fewer, on this slab or a like one), and most were first relaxed and ranked with a second learned potential. Such a start led DFT to the given form of [the surface with 4 hfac on its Ge atom and 4 H on its O atoms]. This record's counts and times leave out that ranking, and the starts that weren't kept. Molecules' shapes and spins were searched with the learned potential OrbMol-v2. DFT relaxed the lowest one or few of each, and its own lowest is given. A lower form may exist.", "crystal": "The bulk crystal is GeO₂ in the space group P4_2/mnm, relaxed in r²SCAN+rVV10, with a 5×5×7 mesh of k-points."}, "known_errors": ["This sort missed our check against whether acetylacetone etches oxide powders continuously, a little or not at all, which tests only an order. Over 9 cases, the energy of an atom's whole removal from one flat face in r²SCAN+rVV10 put 7 of 20 like pairs (35%) in the measured order, where the mark was 75% and chance gives 50%. So these energies alone don't tell which oxides an acid etches. No other acid was tested. Split afterwards, 4 of 6 pairs of one valence were right, but only 3 of the other 14. The likely reason is that these energies lack the entropy of the gas that is used up, and so favour a metal that takes more ligands.", "A search with twice the effort and another seed led DFT to a form of one of the changed surfaces over 0.1 eV lower in 11 of 46 repeated cases (by up to 1.33 eV). Those repeats were made without any deeper search. On halides, slabs with 1.5 to 2.1 times the atoms changed 12 cases' energies by 0.076 eV on average (2.1% of their mean size), and by at most 0.22. VASP, on the same structures and where it found the same total moments, changed 26 cases' energies by 0.035 eV on average (1.3% of their mean size), and by at most 0.18. A finer k-mesh changed 24 cases' energies by 0.007 eV on average (0.2% of their mean size), and by at most 0.08.", "With two or more ligands on the atom, one search alone can miss a far lower form. ", "Molecules and crystals passed our check of the changes between like cases, against measured or tabulated enthalpies, which include the vibrations that these energies lack. r²SCAN+rVV10's mean errors, with their shares of the enthalpies' mean size, were 0.17 eV (5%) for 19 sublimations of halides, 0.10 eV (9%) for 13 gaseous dimers and adducts, 0.31 eV (33%) for 9 gas reactions that each exchange two to four F for Cl (half of it from InF₃ alone) and 0.33 eV (35%) for 4 reactions that form gaseous acetylacetonates. In the first two groups its values mostly lie above the enthalpies. On r²SCAN+rVV10's structures the four shares were 4, 8, 50 and 52% in HSE06-D3(BJ); 11, 10, 39 and 46% in rev-vdW-DF2; 43, 42, 41 and 53% in RPBE; 4, 5, 35 and 24% in ωB97M-V.", "Energies are electronic ones, extrapolated to no smearing, with no zero-point, thermal or entropy terms and no spin–orbit coupling. They hold for this slab and coverage, and the slab's size wasn't varied for this case.", "These are differences between minima. No barrier was calculated, nor any decomposition of the ligands, and each gas is the one written molecule, though some would condense or form larger ones."], "doubts": ["Binding on this face changes with the number of layers. On the bare slab, split water is bound about 0.1 eV (7%) more weakly than with five or six.", "Some of these results are doubtful; see the notes after them."], "values": [{"quantity": "energy to take up the last ligand from its acid", "definition": "[the surface with 3 hfac on its Ge atom and 3 H on its O atoms] + Hhfac → [the surface with 4 hfac on its Ge atom and 4 H on its O atoms]", "eV": {"r²SCAN+rVV10": -0.59, "ωB97M-V": -0.79}}, {"quantity": "energy for the atom to leave with its ligands", "definition": "[the surface with 4 hfac on its Ge atom and 4 H on its O atoms] → [the surface without its Ge atom and with 4 H in its place] + Ge(hfac)₄", "eV": {"r²SCAN+rVV10": 2.66, "HSE06-D3(BJ)": 1.87, "ωB97M-V": 2.95}}, {"quantity": "energy of the whole removal from this site", "definition": "[the starting surface] + 4 Hhfac → [the surface without its Ge atom and with 4 H in its place] + Ge(hfac)₄", "eV": {"r²SCAN+rVV10": -1.29, "HSE06-D3(BJ)": -0.6, "rev-vdW-DF2": -0.66, "RPBE": 1.1, "ωB97M-V": -1.33}, "agreement": "The 4 methods with dispersion agree on the sign, and span 0.73 eV, or 57% of r²SCAN+rVV10's value. RPBE, without dispersion, has the opposite sign to r²SCAN+rVV10."}, {"quantity": "energy of the whole removal from the bulk crystal", "definition": "[one Ge atom's share of the bulk crystal] + 4 Hhfac → Ge(hfac)₄ + 2 H₂O", "eV": {"r²SCAN+rVV10": 1.16, "HSE06-D3(BJ)": 1.57, "rev-vdW-DF2": 1.31, "RPBE": 1.93, "ωB97M-V": 1.08}, "agreement": "The 4 methods with dispersion agree on the sign, and span 0.49 eV, or 42% of r²SCAN+rVV10's value. RPBE, without dispersion, has the same sign as r²SCAN+rVV10."}], "notes": ["In the search for the surface with 3 hfac on its Ge atom and 3 H on its O atoms, the learned potential met a form 1.20 eV below its own lowest, in which a ligand was no longer bonded to the reacting atom, and which DFT didn't calculate. That form was passed over, so the state may be metastable.", "With 3 hfac, the Ge atom has moved 4.5 Å from its site, and is already partly removed.", "In the search for the surface with 4 hfac on its Ge atom and 4 H on its O atoms, the learned potential met a form 0.22 eV below the given one, in which a ligand was no longer bonded to the reacting atom, and which DFT didn't calculate. That form was passed over, so the state may be metastable.", "With 4 hfac, the Ge atom has moved 4.3 Å from its site, and is already partly removed."], "states": {"about": "All of these are r²SCAN+rVV10's, unless a key names another method. An atom's number is its place in the cell, and a bonded neighbour is any atom within about 1.3 times the sum of the covalent radii. A slab's gap and edges are those of the whole thin slab at its k-points, surface states and underside included, so they aren't the material's own. Where a molecule has no bound empty level, its LUMO is a state of its box. The dipole is the whole cell's, and is positive where its positive end is on top. Numbers differ from state to state. Positions are those of the reacting atom, its ligands and their bonded neighbours, or of the atoms around a vacancy, with the vacuum along +z.", "each": [{"state": "the starting surface", "formula": "Ge₆₄O₁₂₈", "bonded_neighbours_Å": {"Ge154": "O138 1.79, O175 1.87, O170 1.87, O178 1.87, O183 1.87"}, "bonds_that_tie_it_to_the_surface_Å": {"Ge154": [1.79, 1.87, 1.87, 1.87, 1.87]}, "bader_charges_e": {"Ge154": 2.53}, "gap_eV": {"r²SCAN+rVV10": 2.3, "HSE06-D3(BJ)": 3.5}, "band_edges_from_the_vacuum_eV": {"r²SCAN+rVV10": {"highest_filled": -8.28, "lowest_empty": -5.98}, "HSE06-D3(BJ)": {"highest_filled": -9.14, "lowest_empty": -5.64}}, "dipole_e_Å": 0.0, "positions_Å": "O138 6.08 6.84 14.67; Ge154 6.08 6.84 16.47; O170 6.79 8.54 16.76; O175 4.27 7.17 16.76; O178 7.89 6.50 16.76; O183 5.37 5.14 16.76"}, {"state": "the surface with 3 hfac on its Ge atom and 3 H on its O atoms", "formula": "Ge₆₄C₁₅H₆O₁₃₄F₁₈", "other_starts_relaxed_by_dft_lie_higher_by_eV": [0.07, 0.09, 0.14, 0.15, 0.34], "bonded_neighbours_Å": {"Ge154": "O186 1.80, O210 1.82, O224 1.89, O207 1.92, O236 1.94, O195 1.96", "H193": "O183 0.98", "H194": "O170 0.99", "H209": "O185 0.99"}, "bonds_that_tie_it_to_the_surface_Å": {"Ge154": [1.8]}, "ligands'_bonds_to_metal_atoms_Å": ["hfac: O195–Ge154 1.96, O207–Ge154 1.92", "hfac: O210–Ge154 1.82", "hfac: O224–Ge154 1.89, O236–Ge154 1.94"], "rise_from_its_starting_place_Å": 3.31, "bader_charges_e": {"Ge154": 2.63, "O195": -1.21, "O207": -1.19, "O210": -1.24, "O222": -1.14, "O224": -1.19, "O236": -1.21, "sum over the ligands": -1.99}, "gap_eV": {"r²SCAN+rVV10": 2.17, "HSE06-D3(BJ)": 3.36}, "dipole_e_Å": 1.29}, {"state": "the surface with 4 hfac on its Ge atom and 4 H on its O atoms", "formula": "Ge₆₄C₂₀H₈O₁₃₆F₂₄", "other_starts_relaxed_by_dft_lie_higher_by_eV": [0.35, 0.53, 0.62, 0.74, 0.74], "bonded_neighbours_Å": {"Ge154": "O209 1.82, O185 1.84, O225 1.89, O239 1.90, O223 1.95, O211 2.03", "H193": "O191 0.97", "H194": "O178 0.98", "H195": "O175 0.99", "H196": "O187 0.97"}, "bonds_that_tie_it_to_the_surface_Å": {"Ge154": [1.84]}, "ligands'_bonds_to_metal_atoms_Å": ["hfac: O197–Ge159 2.18, O209–Ge154 1.82", "hfac: O211–Ge154 2.03, O223–Ge154 1.95", "hfac: O225–Ge154 1.89, O237–Ge155 2.13", "hfac: O239–Ge154 1.90, O251–Ge156 2.20"], "rise_from_its_starting_place_Å": 3.4, "bader_charges_e": {"Ge154": 2.64, "O197": -1.2, "O209": -1.23, "O211": -1.19, "O223": -1.21, "O225": -1.25, "O237": -1.16, "O239": -1.22, "O251": -1.22, "sum over the ligands": -2.75}, "gap_eV": {"r²SCAN+rVV10": 2.21, "HSE06-D3(BJ)": 3.32}, "band_edges_from_the_vacuum_eV": {"r²SCAN+rVV10": {"highest_filled": -6.72, "lowest_empty": -4.51}, "HSE06-D3(BJ)": {"highest_filled": -7.47, "lowest_empty": -4.16}}, "dipole_e_Å": 1.23, "positions_Å": "Ge154 4.89 9.19 19.86; Ge155 5.66 13.66 16.55; Ge156 8.52 8.28 16.56; Ge159 3.63 5.45 16.60; O175 4.20 7.23 16.65; O178 7.99 6.52 16.83; O185 4.65 9.56 18.08; O187 7.13 11.09 17.91; O191 5.08 2.64 17.97; H193 4.75 3.26 18.63; H194 7.03 6.46 16.65; H195 5.02 7.28 16.09; H196 7.44 10.50 18.61; O197 3.39 5.67 18.76; C198 2.54 5.50 19.65; C199 2.09 4.06 19.92; F200 1.60 3.89 21.15; F201 3.11 3.21 19.79; F202 1.12 3.73 19.04; C203 1.97 6.43 20.53; C204 2.53 7.66 20.77; C205 2.06 8.32 22.09; F206 0.73 8.42 22.10; F207 2.58 9.52 22.31; F208 2.42 7.52 23.12; O209 3.39 8.18 20.00; H210 1.22 6.08 21.22; O211 5.04 8.68 21.82; C212 5.72 9.20 22.74; C213 5.41 8.68 24.15; F214 5.20 7.36 24.13; F215 4.31 9.28 24.62; F216 6.41 8.93 25.00; C217 6.72 10.15 22.57; C218 7.10 10.49 21.29; C219 8.25 11.46 21.07; F220 7.79 12.49 20.35; F221 8.75 11.93 22.21; F222 9.23 10.88 20.38; O223 6.61 10.05 20.19; H224 7.25 10.56 23.41; O225 4.15 10.84 20.43; C226 3.26 11.66 19.91; C227 1.78 11.35 20.13; F228 0.98 12.08 19.34; F229 1.47 10.07 19.90; F230 1.45 11.64 21.40; C231 3.53 12.88 19.38; C232 4.83 13.55 19.51; C233 5.07 14.16 20.92; F234 3.97 14.80 21.33; F235 5.33 13.17 21.80; F236 6.08 15.00 20.93; O237 5.68 13.77 18.68; H238 2.72 13.55 19.09; O239 5.93 7.64 19.49; C240 6.66 6.84 20.18; C241 5.95 5.67 20.91; F242 5.78 4.64 20.08; F243 4.75 6.02 21.38; F244 6.67 5.22 21.95; C245 8.03 6.84 20.30; C246 8.92 7.76 19.70; C247 10.30 7.90 20.41; F248 10.09 8.44 21.63; F249 10.90 6.72 20.59; F250 11.11 8.71 19.74; O251 8.71 8.51 18.75; H252 8.47 6.11 20.96"}, {"state": "Hhfac", "formula": "C₅H₂O₂F₆", "bonded_neighbours_Å": {"H1": "O14 1.01"}, "bader_charges_e": {"H1": 0.65, "O14": -1.16}}, {"state": "the surface without its Ge atom and with 4 H in its place", "formula": "Ge₆₃H₄O₁₂₈", "other_starts_relaxed_by_dft_lie_higher_by_eV": [0.09, 0.15], "bonded_neighbours_Å": {"H192": "O185 0.97", "H193": "O182 0.99", "H194": "O184 0.97", "H195": "O169 0.99", "O138": "Ge114 1.83, Ge119 1.83", "O169": "H195 0.99, Ge155 1.89, Ge167 1.90", "O182": "H193 0.99, Ge158 1.89, Ge164 1.90", "O174": "Ge158 1.76, Ge165 1.82", "O177": "Ge155 1.76, Ge166 1.82"}, "gap_eV": {"r²SCAN+rVV10": 2.3, "HSE06-D3(BJ)": 3.51}, "dipole_e_Å": 0.61, "positions_Å": "O138 6.08 6.84 14.67; O169 6.81 8.62 16.71; O174 4.17 7.16 16.86; O177 8.00 6.51 16.86; O182 5.35 5.05 16.72; O184 4.59 9.59 17.96; O185 7.58 4.07 17.96; H192 7.22 4.68 18.62; H193 5.88 5.76 16.29; H194 4.95 8.98 18.61; H195 6.29 7.92 16.26"}, {"state": "Ge(hfac)₄", "formula": "GeC₂₀H₄O₈F₂₄", "other_starts_relaxed_by_dft_lie_higher_by_eV": [0.04], "bonded_neighbours_Å": {"Ge1": "O44 1.85, O30 1.85, O2 1.88, O16 1.88, O28 1.90, O14 1.90"}, "bader_charges_e": {"Ge1": 2.64, "O2": -1.19, "O14": -1.2, "O16": -1.19, "O28": -1.2, "O30": -1.25, "O42": -1.14, "O44": -1.25, "O56": -1.14}, "homo_lumo_gap_eV": {"r²SCAN+rVV10": 2.63, "HSE06-D3(BJ)": 3.8}, "positions_Å": "Ge1 12.38 10.38 10.05; O2 13.97 11.30 9.64; C3 14.42 12.25 10.39; C4 15.86 12.62 10.03; F5 16.32 13.60 10.81; F6 15.92 13.02 8.76; F7 16.65 11.55 10.18; C8 13.74 12.94 11.36; C9 12.37 12.74 11.55; C10 11.57 13.78 12.34; F11 11.19 14.74 11.48; F12 12.31 14.35 13.29; F13 10.48 13.26 12.88; O14 11.65 11.87 10.98; H15 14.24 13.72 11.92; O16 13.02 8.94 9.04; C17 12.24 8.07 8.51; C18 12.96 7.19 7.48; F19 12.15 6.29 6.94; F20 13.98 6.55 8.07; F21 13.46 7.96 6.51; C22 10.92 7.85 8.81; C23 10.31 8.51 9.88; C24 8.99 7.97 10.44; F25 9.30 7.02 11.35; F26 8.25 7.39 9.48; F27 8.28 8.91 11.04; O28 10.82 9.43 10.58; H29 10.37 7.08 8.29; O30 13.25 9.86 11.60; C31 13.12 8.92 12.50; C32 13.49 7.52 12.02; F33 13.65 6.65 13.02; F34 12.52 7.03 11.22; F35 14.62 7.55 11.30; C36 12.79 9.11 13.80; C37 12.46 10.39 14.38; C38 12.12 10.31 15.89; F39 11.79 11.50 16.38; F40 13.17 9.84 16.58; F41 11.09 9.47 16.09; O42 12.43 11.48 13.84; H43 12.80 8.25 14.45; O44 11.52 10.90 8.49; C45 10.99 11.99 8.02; C46 11.99 13.07 7.62; F47 11.46 14.03 6.86; F48 13.03 12.54 6.96; F49 12.49 13.67 8.73; C50 9.67 12.19 7.77; C51 8.63 11.23 8.07; C52 7.21 11.73 7.69; F53 7.14 11.97 6.36; F54 6.93 12.88 8.32; F55 6.28 10.84 8.00; O56 8.75 10.12 8.54; H57 9.38 13.12 7.30"}, {"state": "H₂O", "formula": "H₂O", "bonded_neighbours_Å": {"H1": "O2 0.96"}, "bader_charges_e": {"H1": 0.57, "O2": -1.14}}]}, "notes_on_the_results": {"doubts": ["In the surface with 3 hfac on its Ge atom and 3 H on its O atoms the ligands come within 2.9 Å of their periodic images, so its energy is that of a crowded layer.", "In the surface with 4 hfac on its Ge atom and 4 H on its O atoms the ligands come within 2.6 Å of their periodic images, so its energy is that of a crowded layer."]}, "run_times": ["r²SCAN+rVV10 relaxation in our DFT code, with the learned potential PET-MAD choosing the steps, 19 runs (192 to 252 atoms): 68 to 686 s each on 16 vCPUs (AMD EPYC, AMD EPYC 9755, Intel Xeon).", "r²SCAN+rVV10 single point in our DFT code, with a search for lower electronic states, 19 runs (192 to 252 atoms): 89 to 542 s each on 16 vCPUs (AMD EPYC, AMD EPYC 9755, Intel Xeon, Intel Xeon 6975P-C).", "search for low forms with the learned potential PET-MAD and D3(BJ), 13 runs (192 to 252 atoms): 2,578 to 16,385 s each on 16 vCPUs (AMD EPYC, AMD EPYC 9755, Intel Xeon).", "rev-vdW-DF2 single point in our DFT code, with a search for lower electronic states, 5 runs (192 to 252 atoms): 152 to 296 s each on 16 vCPUs (AMD EPYC 9755).", "RPBE single point in our DFT code, with a search for lower electronic states, 5 runs (192 to 252 atoms): 97 to 212 s each on 16 vCPUs (AMD EPYC, AMD EPYC 9755, Intel Xeon Platinum 8488C).", "HSE06-D3(BJ) single point in our DFT code, with a search for lower electronic states, 5 runs (192 to 252 atoms): 20 to 27 s each on one H100.", "ωB97M-V single point in our DFT code, with a search for lower electronic states, 5 runs (192 to 252 atoms): 46 to 72 s each on one H100.", "search for a molecule's low forms with the learned potential OrbMol-v2, 3 runs (3 to 57 atoms): 8 to 955 s each on 8 vCPUs (AMD EPYC).", "r²SCAN+rVV10 relaxation of a molecule in our DFT code, with the learned potential OrbMol-v2 choosing the steps, 4 runs (3 to 57 atoms): 14 to 361 s each on 16 vCPUs (AMD EPYC, Intel Xeon).", "r²SCAN+rVV10 single point of a molecule in our DFT code, with a search for lower electronic states (15 atoms): 29 s on 16 vCPUs (AMD EPYC).", "rev-vdW-DF2 single point of a molecule in our DFT code, with a search for lower electronic states, 2 runs (15 to 57 atoms): 20 to 63 s each on 16 vCPUs (AMD EPYC).", "RPBE single point of a molecule in our DFT code, with a search for lower electronic states, 2 runs (15 to 57 atoms): 13 to 82 s each on 16 vCPUs (AMD EPYC, Intel Xeon).", "HSE06-D3(BJ) single point of a molecule in our DFT code, with a search for lower electronic states (15 atoms): 19 s on one H200.", "ωB97M-V single point of a molecule in our DFT code, with a search for lower electronic states (15 atoms): 22 s on one H200.", "a run of our DFT code that needed more memory, 2 runs (57 atoms): 64 to 111 s each on 16 vCPUs (AMD EPYC, Intel Xeon).", "r²SCAN+rVV10 single point of a molecule in our DFT code, with a search for lower electronic states, 2 runs (57 atoms): 159 to 180 s each on 32 vCPUs (AMD EPYC, Intel Xeon).", "HSE06-D3(BJ) single point of a molecule in our DFT code, with a search for lower electronic states (57 atoms): 22 s on one H100.", "ωB97M-V single point of a molecule in our DFT code, with a search for lower electronic states (57 atoms): 51 s on one H100.", "r²SCAN+rVV10 single point of a molecule in our DFT code, with a search for lower electronic states (3 atoms): 32 s on 8 vCPUs (AMD EPYC).", "rev-vdW-DF2 single point of a molecule in our DFT code, with a search for lower electronic states (3 atoms): 18 s on 8 vCPUs (AMD EPYC).", "RPBE single point of a molecule in our DFT code, with a search for lower electronic states (3 atoms): 11 s on 8 vCPUs (AMD EPYC).", "HSE06-D3(BJ) single point of a molecule in our DFT code, with a search for lower electronic states (3 atoms): 20 s on 8 vCPUs (AMD EPYC).", "ωB97M-V single point of a molecule in our DFT code, with a search for lower electronic states (3 atoms): 66 s on 8 vCPUs (AMD EPYC).", "r²SCAN+rVV10 single point of the bulk crystal in our DFT code, with a search for lower electronic states (6 atoms): 7 s on 16 vCPUs (Intel Xeon).", "rev-vdW-DF2 single point of the bulk crystal in our DFT code, with a search for lower electronic states (6 atoms): 11 s on 16 vCPUs (Intel Xeon Platinum 8488C).", "RPBE single point of the bulk crystal in our DFT code, with a search for lower electronic states (6 atoms): 5 s on 16 vCPUs (Intel Xeon 6975P-C).", "HSE06-D3(BJ) single point of the bulk crystal in our DFT code, with a search for lower electronic states (6 atoms): 11 s on one H100.", "ωB97M-V single point of the bulk crystal in our DFT code, with a search for lower electronic states (6 atoms): 13 s on one H100."]}